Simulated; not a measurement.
{"series": "MoO2(CH3C(O)CHC(CH2)O)(acac)* → MoO2(acac)* + CH3C(O)CHC(CH2)O* (acac is acetylacetonate, C5H7O2), on the clean faces of conductors", "what_changes": "the face", "about": "These values are gathered from the members' own records, and the series may have further members that aren't given here. A pair of members is compared in the methods that have both. The methods disagree on it if two put it in opposite orders, each by more than any stated margin, and it's otherwise too close to tell if one is within that margin. Signs are counted likewise. A percentage is null where the mean size is within the margin. Agreement between methods doesn't show that they're right.", "quantities": [{"quantity": "the reaction's energy, in eV", "methods_and_checks": ["Plane-wave PAW DFT. rev-vdW-DF2 made the structures and vibrations, from starts that learned potentials proposed, and r²SCAN+rVV10, optB88-vdW and RPBE are single points on those structures. optB88-vdW is close kin to rev-vdW-DF2, so their agreement shows little, and RPBE has no dispersion, so it binds large fragments too weakly. A star marks what is adsorbed. Each fragment is alone in its cell on a clean face, where a film that grows is crowded and rough. Energies are electronic, with no zero-point energy unless they say so. Against 9 binding energies of H, O and small molecules on Ru, Rh and Ir, derived from measurements, the mean absolute error was 0.33 eV (29% of the mean size) in rev-vdW-DF2, 0.49 (43%) in r²SCAN+rVV10, 0.33 (29%) in optB88-vdW and 0.29 (25%) in RPBE. In rev-vdW-DF2, all of them were too strong. RPBE's error is mostly that of NH₃ and two alkanes, which it binds too weakly or not at all. In rev-vdW-DF2, 7 differences between them of over 0.2 eV (0.61 on average) were 25% off, and 100% had the right sign. So rev-vdW-DF2 missed our pass mark (0.2 eV and 25%, with differences under 50% off and 85% right in sign). Trends between faces are barely tested. No measured case had a halogen, a precursor or a large ligand, or was on Mo or a compound. In all 26 whole reactions that were checked against tabulated enthalpies (of metal halides, carbonyls and RuO₄), all four methods put the way from the gaseous precursor to the film too far uphill, by a mean 1.6 to 1.9 eV a molecule (47% to 57% of the mean size). Their spread doesn't show this error, and how it's shared among the steps is unknown."], "members": [{"member": "Mo(111)", "rev-vdW-DF2": -0.38, "r²SCAN+rVV10": -0.44, "optB88-vdW": -0.46, "RPBE": -0.71}, {"member": "Mo(321)", "rev-vdW-DF2": -1.07, "r²SCAN+rVV10": -1.22, "optB88-vdW": -1.01, "RPBE": -1.26}], "agreement": {"margin": 0.05, "all methods but RPBE": {"on_each_member's_sign": {"agree": 2, "disagree": 0}, "on_each_pair's_order": {"agree": 1, "disagree": 0}}, "all methods": {"on_each_member's_sign": {"agree": 2, "disagree": 0}, "on_each_pair's_order": {"agree": 1, "disagree": 0}}, "r²SCAN+rVV10 against rev-vdW-DF2": {"on_each_member's_sign": {"agree": 2, "disagree": 0}, "on_each_pair's_order": {"agree": 1, "disagree": 0}, "mean_difference": -0.105, "mean_absolute_difference_as_percent_of_the_mean_size": 14.5, "mean_absolute_difference_in_changes_between_members_as_percent_of_their_mean_size": 13.0}, "optB88-vdW against rev-vdW-DF2": {"on_each_member's_sign": {"agree": 2, "disagree": 0}, "on_each_pair's_order": {"agree": 1, "disagree": 0}, "mean_difference": -0.01, "mean_absolute_difference_as_percent_of_the_mean_size": 9.7, "mean_absolute_difference_in_changes_between_members_as_percent_of_their_mean_size": 20.3}, "RPBE against rev-vdW-DF2": {"on_each_member's_sign": {"agree": 2, "disagree": 0}, "on_each_pair's_order": {"agree": 1, "disagree": 0}, "mean_difference": -0.26, "mean_absolute_difference_as_percent_of_the_mean_size": 35.9, "mean_absolute_difference_in_changes_between_members_as_percent_of_their_mean_size": 20.3}}}, {"quantity": "the barrier, as the rise from the reactants to the highest of them, the top and the products, in eV", "methods_and_checks": ["Plane-wave PAW DFT. rev-vdW-DF2 made the structures and vibrations, from starts that learned potentials proposed, and r²SCAN+rVV10, optB88-vdW and RPBE are single points on those structures. optB88-vdW is close kin to rev-vdW-DF2, so their agreement shows little, and RPBE has no dispersion, so it binds large fragments too weakly. A star marks what is adsorbed. Each fragment is alone in its cell on a clean face, where a film that grows is crowded and rough. Energies are electronic, with no zero-point energy unless they say so. Against 15 barriers of small molecules on Ru, Rh, Ir and NiAl, derived from measurements (three are those of functionals that match molecular beams, one of them RPBE), the mean absolute error was 0.41 eV (46% of the mean size) in rev-vdW-DF2, 0.50 (55%) in r²SCAN+rVV10, 0.35 (39%) in optB88-vdW and 0.16 (18%) in RPBE. On average rev-vdW-DF2 put the 7 from the gas 0.56 eV (77%) too low, the 5 splittings on the surface 0.29 eV (31%) too low and the 3 recombinations 0.28 eV (22%) too high. In rev-vdW-DF2, 29 differences between them of over 0.2 eV (0.87 on average) were 58% off, and 86% had the right sign. So rev-vdW-DF2 missed our pass mark (0.2 eV and 25%, with differences under 50% off and 85% right in sign). RPBE met it. Trends between faces are barely tested. No measured case had a halogen, a precursor or a large ligand, or was on Mo or a silicide. In all 26 whole reactions that were checked against tabulated enthalpies (of metal halides, carbonyls and RuO₄), all four methods put the way from the gaseous precursor to the film too far uphill, by a mean 1.6 to 1.9 eV a molecule (47% to 57% of the mean size). Their spread doesn't show this error, and how it's shared among the steps is unknown."], "members": [{"member": "Mo(111)", "rev-vdW-DF2": 0.67, "r²SCAN+rVV10": 0.69, "optB88-vdW": 0.57, "RPBE": 0.38}, {"member": "Mo(321)", "rev-vdW-DF2": 0.74, "r²SCAN+rVV10": 0.81, "optB88-vdW": 0.54, "RPBE": 0.71}], "agreement": {"margin": 0.05, "all methods but RPBE": {"on_each_member's_sign": {"agree": 2, "disagree": 0}, "on_each_pair's_order": {"agree": 0, "disagree": 0, "too_close_to_tell": 1}}, "all methods": {"on_each_member's_sign": {"agree": 2, "disagree": 0}, "on_each_pair's_order": {"agree": 0, "disagree": 0, "too_close_to_tell": 1}}, "r²SCAN+rVV10 against rev-vdW-DF2": {"on_each_member's_sign": {"agree": 2, "disagree": 0}, "on_each_pair's_order": {"agree": 1, "disagree": 0}, "mean_difference": 0.045, "mean_absolute_difference_as_percent_of_the_mean_size": 6.4, "mean_absolute_difference_in_changes_between_members_as_percent_of_their_mean_size": 71.4}, "optB88-vdW against rev-vdW-DF2": {"on_each_member's_sign": {"agree": 2, "disagree": 0}, "on_each_pair's_order": {"agree": 0, "disagree": 0, "too_close_to_tell": 1}, "mean_difference": -0.15, "mean_absolute_difference_as_percent_of_the_mean_size": 21.3, "mean_absolute_difference_in_changes_between_members_as_percent_of_their_mean_size": 142.9}, "RPBE against rev-vdW-DF2": {"on_each_member's_sign": {"agree": 2, "disagree": 0}, "on_each_pair's_order": {"agree": 1, "disagree": 0}, "mean_difference": -0.16, "mean_absolute_difference_as_percent_of_the_mean_size": 22.7, "mean_absolute_difference_in_changes_between_members_as_percent_of_their_mean_size": 371.4}}}]}